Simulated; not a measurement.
{"formula": "CaSc2Te4", "space_group": "P2/m", "property": "Seebeck coefficient against doping and temperature", "of": {"carriers": "holes"}, "method": {"name": "Boltzmann equation at a constant relaxation time, on r²SCAN's bands with spin–orbit coupling and without rVV10", "program": "The DFT code and BoltzTraP2 26.3.1", "known_error": "In our tests on 18 doped crystals with gaps under 1 eV in r²SCAN, it missed 76 measured coefficients by 24 μV/K in the median, and nine in ten by under 100."}, "notes": ["BoltzTraP2 interpolated the bands from 301 k-points that symmetry leaves distinct, and misses further points near the edges by about 1 meV.", "The undoped values hang on the gap, and the coefficient above all on the assumption that electrons and holes have the same relaxation time.", "Each mass is that of one parabolic band with as many holes and the same conductivity or Seebeck coefficient. Those are of the holes alone, and count the undoped crystal's own among them.", "The values without an axis are for grains of all orientations side by side. In so low a symmetry the axes are the conductivity's principal ones, which are found anew at each doping and temperature.", "While one sign of carrier conducts, the coefficient depends on how the relaxation time changes with energy, and not on its length. The second set of values has scattering in proportion to the density of states, which in doped crystals missed measurements by more, nearly always falling short, and sometimes had the wrong sign.", "Doping only moves the Fermi level in the static crystal's bands, which is crude at 10²¹ per cm³. Phonon drag and polarons are left out, and whether the crystal can be so doped or so heated isn't calculated.", "The remaining notes are on the crystal's structure and ground state.", "The ground state's two gaps alone don't show whether spin–orbit coupling has inverted the bands.", "With spin–orbit coupling a gap in r²SCAN+rVV10 is usually too narrow, unless the bands are inverted, so it needn't be nearer the real one than the gap without."], "caution": "Some of these results are doubtful; see the notes after them.", "structure": {"cell": {"a": 7.175, "b": 4.211, "c": 7.577, "beta": 107.71}, "sites": [["Ca", "1a", 0, 0, 0], ["Sc", "1f", 0, 0.5, 0.5], ["Sc", "1g", 0.5, 0, 0.5], ["Te", "2m", 0.2457, 0, 0.7289], ["Te", "2n", 0.2647, 0.5, 0.2661]], "relaxed_in": "r²SCAN+rVV10", "starting_structure": "a calculated one, made by putting other elements into a structure from the Materials Project or the Crystallography Open Database and relaxing it with the learned potential PET-OMat"}, "values": {"net_doping_per_cm3": [1e+18, 1e+19, 1e+20, 1e+21], "seebeck_coefficient_microvolt_per_K": {"300 K": [311, 155, 59, null], "600 K": [59, 191, 117, null], "900 K": [13, 75, 157, null]}, "seebeck_coefficient_with_scattering_by_density_of_states_microvolt_per_K": {"300 K": [264, 100, 4, null], "600 K": [172, 153, 33, null], "900 K": [118, 123, 66, null]}, "seebeck_coefficient_by_axis_microvolt_per_K": {"best conducting": {"300 K": [324, 156, 55, null], "600 K": [19, 218, 112, null], "900 K": [-17, 49, 154, null]}, "second": {"300 K": [306, 155, 59, null], "600 K": [141, 179, 118, null], "900 K": [79, 138, 157, null]}, "third": {"300 K": [275, 154, 76, null], "600 K": [-37, 131, 137, null], "900 K": [-56, -15, 165, null]}}, "conductivity_over_relaxation_time_1e18_per_ohm_m_s": {"300 K": [0.11, 0.99, 7.0, null], "600 K": [0.58, 1.0, 6.7, null], "900 K": [1.9, 2.1, 6.3, null]}, "conductivity_over_relaxation_time_by_axis_1e18_per_ohm_m_s": {"best conducting": {"300 K": [0.16, 1.4, 10, null], "600 K": [0.79, 1.4, 9.3, null], "900 K": [2.6, 2.8, 8.5, null]}, "second": {"300 K": [0.14, 1.2, 8.7, null], "600 K": [0.69, 1.3, 8.3, null], "900 K": [2.2, 2.5, 7.9, null]}, "third": {"300 K": [0.036, 0.31, 2.4, null], "600 K": [0.27, 0.36, 2.4, null], "900 K": [0.97, 0.98, 2.4, null]}}, "undoped_seebeck_coefficient_microvolt_per_K": {"300 K": 80, "600 K": 24, "900 K": 5}, "undoped_seebeck_coefficient_with_scattering_by_density_of_states_microvolt_per_K": {"300 K": 294, "600 K": 166, "900 K": 117}, "undoped_seebeck_coefficient_by_axis_microvolt_per_K": {"best conducting": {"300 K": 19, "600 K": -17, "900 K": -25}, "second": {"300 K": 177, "600 K": 100, "900 K": 70}, "third": {"300 K": 20, "600 K": -42, "900 K": -59}}, "undoped_conductivity_over_relaxation_time_1e18_per_ohm_m_s": {"300 K": 0.032, "600 K": 0.56, "900 K": 1.9}, "undoped_conductivity_over_relaxation_time_by_axis_1e18_per_ohm_m_s": {"best conducting": {"300 K": 0.044, "600 K": 0.77, "900 K": 2.6}, "second": {"300 K": 0.037, "600 K": 0.65, "900 K": 2.2}, "third": {"300 K": 0.015, "600 K": 0.27, "900 K": 0.97}}, "undoped_carriers_of_each_sign_per_cm3": {"300 K": 1.9e+17, "600 K": 4e+18, "900 K": 1.6e+19}, "fermi_level_below_the_valence_band_top_eV": {"300 K": [-0.03, 0.04, 0.2, null], "600 K": [-0.05, 0.0, 0.18, null], "900 K": [-0.04, -0.01, 0.14, null]}, "conductivity_mass_in_electron_masses": {"300 K": [0.27, 0.28, 0.4, null], "600 K": [0.33, 0.34, 0.42, null], "900 K": [0.4, 0.4, 0.46, null]}, "seebeck_mass_in_electron_masses": {"300 K": [0.29, 0.3, 0.43, null], "600 K": [0.34, 0.35, 0.47, null], "900 K": [0.43, 0.44, 0.52, null]}, "highest_power_factor_over_relaxation_time_1e10_W_per_m_K2_s": {"300 K": 3.3, "600 K": 11, "900 K": 19}, "doping_at_that_power_factor_per_cm3": {"300 K": 3e+20, "600 K": 3e+20, "900 K": 3e+20}, "seebeck_coefficient_at_that_power_factor_microvolt_per_K": {"300 K": 46, "600 K": 86, "900 K": 112}, "with_a_coefficient_of_at_least_100_microvolt_per_K": {"highest_power_factor_over_relaxation_time_1e10_W_per_m_K2_s": {"300 K": 2.4, "600 K": 10}, "doping_at_that_power_factor_per_cm3": {"300 K": 1e+19, "600 K": 2e+20}, "seebeck_coefficient_at_that_power_factor_microvolt_per_K": {"300 K": 135, "600 K": 100}}, "gap_of_these_bands_eV": 0.19}, "ground_state": {"method": "r²SCAN+rVV10", "program": "dft", "energy_above_hull_meV_per_atom": 19, "magnetic_order": "none"}, "notes_on_the_results": {"notes": ["The undoped crystal's own electrons and holes change the coefficient by 10 μV/K or more up to 10¹⁸ per cm³ at 300 K, up to 10¹⁹ at 600 K and up to 10²⁰ at 900 K, and the second set's often at heavier doping and lower temperature too. Those values hang on the gap, and on giving electrons and holes the same relaxation time. r²SCAN usually makes a gap too narrow. HSE06 gives these bands a gap of 0.54 eV.", "The bands have a gap of 0.19 eV, against a gap of 0.46 eV without spin–orbit coupling.", "Within 0.3 eV of their top, the valence bands have maxima at Γ (one valley) and at Γ (one valley, 0.21 eV lower).", "A null Seebeck coefficient at one doping is where the Fermi level would lie over 0.5 eV beyond the gap, which wasn't calculated.", "The highest power factor is sought among the dopings of 10¹⁷ to 10²¹ per cm³ that give the coefficient the carriers' own sign, and leave the Fermi level within 0.5 eV of the gap. At 300 and 600 K its coefficient is under 100 μV/K in size, so the carriers' own conduction of heat would leave a poor thermoelectric.", "The remaining notes are on the crystal's structure and ground state.", "In r²SCAN+rVV10, a gap as narrow as this crystal's is often half the real one, or less."]}, "run_times": {"this_property": ["r²SCAN single point, 2 runs (7 atoms): 7 s (48 k-points) and 15 s (180 k-points) on 4 vCPUs (AMD EPYC).", "r²SCAN single point with band energies (7 atoms, 96 k-points, bands at 180 k-points): 13 s on 16 vCPUs (AMD EPYC).", "r²SCAN single point with band energies (7 atoms, 96 k-points, bands at 5 k-points): 11 s on 4 vCPUs (AMD EPYC).", "r²SCAN+SOC single point with band energies, 4 runs (7 atoms, 96 k-points): from 11 s (bands at 5 k-points) to 40 s (bands at 146 k-points) on 16 vCPUs (AMD EPYC), summing to 1.7 min.", "BoltzTraP2, band interpolation and Boltzmann transport (7 atoms, 7 bands, 301 irreducible k-points): 20 s on 4 vCPUs (AMD EPYC).", "BoltzTraP2, band interpolation and search for valleys (7 atoms, 7 bands, 301 irreducible k-points): 17 s on 4 vCPUs (AMD EPYC).", "Together these used 36 vCPU-minutes."]}}